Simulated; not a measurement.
{"formula": "HfTaSi2As2", "space_group": "P4mm", "property": "plasma frequency and Fermi velocity", "method": {"name": "r²SCAN", "program": "The DFT code and BoltzTraP2 26.3.1", "known_error": "In our tests on 28 metals, its plasma frequencies missed the measured ones by 13% in the median and were mostly too high, most of all in the magnets Fe and FeSn, at 1.7 and 2.6 times the measured."}, "notes": ["BoltzTraP2 interpolated the bands from 196 irreducible k-points. The sums over the Fermi surface are at 300 K, without spin–orbit coupling. The plasma frequency is Drude's, unscreened. All electrons are taken to have one mean free path λ, which isn't calculated. Correlations that make electrons heavier are left out."], "values": {"plasma_frequency_eV": 3.79, "rms_fermi_velocity_1e5_m_per_s": 6.27, "resistivity_times_mean_free_path_1e-16_ohm_m2": 23.1, "lowest_plasma_frequency_eV": 2.05, "highest_plasma_frequency_eV": 4.41, "resistivity_times_mean_free_path_along_best_axis_1e-16_ohm_m2": 17.4, "resistivity_times_mean_free_path_along_worst_axis_1e-16_ohm_m2": 66.7}, "structure": {"cell": {"a": 3.539, "c": 8.058}, "sites": [["Hf", "1a", 0, 0, 0], ["Ta", "1b", 0.5, 0.5, 0.4815], ["Si", "2c", 0.5, 0, 0.7326], ["As", "1a", 0, 0, 0.3535], ["As", "1b", 0.5, 0.5, 0.1316]], "relaxed_in": "r²SCAN", "starting_structure": "a calculated one from the Open Quantum Materials Database"}, "ground_state": {"method": "r²SCAN", "program": "dft", "energy_above_hull_meV_per_atom": 6, "magnetic_order": "none"}, "notes_on_the_results": {"notes": ["The plasma frequency is 4.41 eV in the ab plane and 2.05 along c, with a root mean square of 3.79. On their own k-mesh, these sums have 0.23 states per eV and atom at the Fermi level.", "The resistivity times λ is 17.4 × 10⁻¹⁶ Ω m² in the ab plane and 66.7 along c, with a harmonic mean of 23.1."]}, "run_times": {"this_property": ["r²SCAN single point with band energies, 3 runs (6 atoms, 432 k-points): from 16 s (bands at 75 k-points) to 36 s (bands at 320 k-points) on 4 vCPUs (AMD EPYC), summing to 79 s.", "BoltzTraP2, band interpolation and Boltzmann transport, 2 runs (6 atoms, 4 bands): 4 s (75 irreducible k-points) and 4 s (196 irreducible k-points) on 4 vCPUs (Intel Xeon).", "Together these used 5.8 vCPU-minutes."]}}